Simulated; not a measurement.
{"formula": "K3Na2IrO6", "space_group": "C2/m", "property": "electric field gradients and quadrupole couplings", "method": {"name": "r²SCAN", "program": "dft", "known_error": "These runs use the DFT code's usual PAW data, as the ground state did."}, "notes": ["The gradients are for atoms at rest. Vzz is the tensor's principal value of largest size. A coupling is the size of eQVzz/h, for the isotope's tabulated quadrupole moment Q (Stone, IAEA, INDC(NDS)-0833, 2021). A site's number counts its element's sites in the structure's order.", "Spin–orbit coupling is left out, which can move the gradients at and beside Ir. In our tests it moved some heavy elements' by next to nothing, and Bi's in Bi₂Se₃ by over half.", "The gradients are those of the magnetic state, whose order, uneven filling of the orbitals or slight distortion can give a site a gradient or an asymmetry that the structure's symmetry forbids. Where it makes a site's atoms differ, the largest is given. An NQR line leaves out the hyperfine field of that order, which would split it.", "The gradient at Ir depends on how its open d shell is filled, which spin–orbit coupling, left out here, can change. In our tests on four salts of Fe with nearly degenerate d orbitals, the splittings were mostly 1.6 to 3 times too large.", "The remaining notes are on the crystal's structure and ground state.", "Without a U, r²SCAN can turn an insulating oxide or halide with moments into a metal.", "The magnetic orders were compared without spin–orbit coupling, which is strong on Ir, and can change which is lowest.", "r²SCAN can give a metal moments that are too large, or that the real one lacks, and can choose the wrong order."], "caution": "The crystal's structure or ground state is in some doubt; see the notes after the results.", "structure": {"cell": {"a": 5.835, "b": 10.045, "c": 6.154, "beta": 108.27}, "sites": [["K", "2a", 0, 0, 0], ["K", "4g", 0, 0.3222, 0], ["Na", "4h", 0, 0.1654, 0.5], ["Ir", "2d", 0, 0.5, 0.5], ["O", "4i", 0.295, 0, 0.6914], ["O", "8j", 0.1989, 0.364, 0.6855]], "relaxed_in": "r²SCAN", "starting_structure": "a calculated one from the Alexandria database"}, "values": {"sites": {"K1": {"Vzz_1e21_V_per_m2": -5.95, "asymmetry": 0.21, "isotope": "39K", "quadrupole_coupling_size_MHz": 8.67, "highest_NQR_line_MHz": 4.37}, "K2": {"Vzz_1e21_V_per_m2": -4.47, "asymmetry": 0.23, "isotope": "39K", "quadrupole_coupling_size_MHz": 6.51, "highest_NQR_line_MHz": 3.28}, "Na": {"Vzz_1e21_V_per_m2": 1.14, "asymmetry": 0.26, "isotope": "23Na", "quadrupole_coupling_size_MHz": 2.88, "highest_NQR_line_MHz": 1.45}, "Ir": {"Vzz_1e21_V_per_m2": 5.83, "asymmetry": 0.76, "Vzz_axis": "at 49° to its shortest bond (to O)", "isotope": "191Ir", "quadrupole_coupling_size_MHz": 115, "highest_NQR_line_MHz": 62.8}, "O1": {"Vzz_1e21_V_per_m2": 7.25, "asymmetry": 0.12, "isotope": "17O", "quadrupole_coupling_size_MHz": 4.49, "highest_NQR_line_MHz": 1.34}, "O2": {"Vzz_1e21_V_per_m2": 7.13, "asymmetry": 0.22, "isotope": "17O", "quadrupole_coupling_size_MHz": 4.41, "highest_NQR_line_MHz": 1.31}}}, "ground_state": {"method": "r²SCAN", "program": "dft", "energy_above_hull_meV_per_atom": 11, "magnetic_order": "ferromagnetic", "kind_of_order_is_decided_in_this_method": false}, "notes_on_the_results": {"notes": ["By Löwdin's projections in the DFT code, Ir's d orbitals hold 6.46 electrons, and dxy + dx²−y² − (dxz + dyz)/2 − dz² is +0.02, with z along the axis of Vzz. These counts move charge from anions to cations, so they compare only between sites with like neighbours, and to about 0.03 electron. A positive imbalance makes Vzz more positive, but uneven p orbitals, which aren't counted, often outweigh it.", "The gradient at Ir is less sure than the known error says.", "At K1, K2, Na, O1 and O2, a coarser mesh of k-points may change the gradient by up to a quarter, or by 0.04 × 10²¹ V/m² where it is small.", "The remaining notes are on the crystal's structure and ground state.", "The magnetic order is undecided, since the lowest states are too close to rank with confidence."]}, "run_times": {"this_property": ["r²SCAN single point with electric field gradients (12 atoms, 1,210 k-points, spin-polarised): 56 s on 16 vCPUs (Intel Xeon).", "r²SCAN single point with electric field gradients on a coarser k-mesh as a check (12 atoms, 567 k-points, spin-polarised): 2.9 min on 4 vCPUs (Intel Xeon).", "r²SCAN single point (12 atoms, 640 k-points, spin-polarised): 61 s on 16 vCPUs (Intel Xeon).", "Together these used 43 vCPU-minutes."]}}